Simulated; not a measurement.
{"formula": "Nb3WTe6Se2", "space_group": "Imm2", "property": "Bader charges", "method": {"name": "r²SCAN+rVV10, with Bader's analysis of the density", "program": "our DFT code", "known_error": "In our tests on over 100 crystals, our DFT code's and VASP's mean charges of an element differed by 0.01 e in the median, and by about 0.3 e at most, in perchlorates, where our DFT code's match a calculation with all the electrons."}, "notes": ["Sites are numbered by element in the order of the structure's list, and are given only where an element's atoms differ by 0.05 e or more.", "A Bader charge is not an oxidation state: in a salt it's usually smaller, and in an alloy it also counts how the atoms share the space.", "Our own script averages the atoms' charges, and gives any maximum of the density on a bond between two like atoms of a non-metal or metalloid to those atoms.", "Electrons between the atoms, as in an electride, count as an atom's unless the density has a maximum there.", "The values leave out spin–orbit coupling.", "The remaining notes are on the crystal's structure and ground state.", "r²SCAN+rVV10 can give a metal moments that are too large, or that the real one lacks, and can choose the wrong order."], "caution": "The crystal's structure or ground state is in some doubt; see the notes after the results.", "values": {"mean_charges_e": {"Nb": 1.21, "W": 1.03, "Te": -0.54, "Se": -0.71}, "charges_of_unlike_sites_e": {"Nb1": 1.31, "Nb2": 1.17, "Te1": -0.57, "Te2": -0.57, "Te3": -0.48}, "mean_basin_volumes_Å3": {"Nb": 15.3, "W": 16.7, "Te": 31.5, "Se": 26.2}}, "structure": {"cell": {"a": 3.604, "b": 27.034, "c": 6.245}, "sites": [["Nb", "2a", 0, 0, 0], ["Nb", "4d", 0, 0.2494, 0.0238], ["W", "2b", 0, 0.5, 0.0451], ["Te", "4d", 0, 0.182, 0.3591], ["Te", "4d", 0, 0.3191, 0.3554], ["Te", "4d", 0, 0.4356, 0.6988], ["Se", "4d", 0, 0.0606, 0.682]], "relaxed_in": "r²SCAN+rVV10", "starting_structure": "a calculated one, made by putting other elements into a structure from the Materials Project or the Crystallography Open Database and relaxing it with the learned potential PET-OMat"}, "ground_state": {"method": "r²SCAN+rVV10", "program": "our DFT code", "energy_above_hull_meV_per_atom": 51, "magnetic_order": "antiferromagnetic", "kind_of_order_is_decided_in_this_method": false}, "notes_on_the_results": {"notes": ["The remaining notes are on the crystal's structure and ground state.", "The magnetic order is undecided, since the lowest states are too close to rank with confidence.", "In its magnetic order, a distortion shifts atoms by up to 0.01 Å, which is averaged out in the structure that is given."]}, "run_times": {"this_property": ["Our DFT code, r²SCAN+rVV10 single point with Bader charges (24 atoms, 196 k-points, spin-polarised): 5.2 min on 16 vCPUs (AMD EPYC)."]}}